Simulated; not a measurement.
{"formula": "K2Al2H2O3", "space_group": "C2/m", "property": "band gap", "method": {"name": "HSE06, without phonons or spin–orbit coupling, but for the values that name the coupling", "program": "dft"}, "notes": ["HSE06's band edges were sought on its k-mesh, at points where the ground state's bands lie at or near their edges, and where its own levels pointed to a narrower gap. So a place that symmetry doesn't fix is usually taken from those bands, and is only rough.", "Coordinates of k are in the reciprocal axes of the conventional cell."], "structure": {"cell": {"a": 11.254, "b": 8.117, "c": 6.041, "beta": 91.21}, "sites": [["K", "4i", 0.1077, 0, 0.755], ["K", "4i", 0.3519, 0, 0.3138], ["Al", "8j", 0.126, 0.2955, 0.1558], ["O", "4e", 0.25, 0.25, 0], ["O", "4g", 0, 0.2429, 0], ["O", "4i", 0.3741, 0, 0.756], ["H", "8j", 0.1295, 0.182, 0.3827]], "relaxed_in": "r²SCAN", "starting_structure": "a guess, made by putting other elements into another crystal's structure, and relaxing or resizing it with learned potentials"}, "values": {"band_gap_eV": 6.21, "gap_type": "indirect", "valence_top_at": "zone-boundary point k = (1, 0, 0)", "conduction_bottom_at": "zone-boundary point k = (1, 0, −0.5)", "least_direct_gap_eV": 6.38, "least_direct_gap_at": "near k = (0.96, 0, 0.17)", "band_gap_with_spin_orbit_eV": 6.21}, "ground_state": {"method": "r²SCAN", "program": "dft", "energy_above_hull_meV_per_atom": 0, "band_gap_eV": 5.43, "magnetic_order": "none"}, "notes_on_the_results": {"notes": ["Spin–orbit coupling doesn't change the gap in r²SCAN on this structure, and so is taken not to change HSE06's."], "on_the_method": {"known_error": "In our tests on 19 crystals other than halides to which it gave over 6 eV, HSE06 missed the measured gap, mostly an edge of absorption, by 0.65 eV on average, and was usually too narrow."}}, "run_times": {"this_property": ["HSE06 single point with band energies (18 atoms, 3×3×3 k-mesh, bands at 7 k-points): 10 s on 16 vCPUs (AMD EPYC).", "r²SCAN+SOC single point with band energies (18 atoms, 32 k-points, with a search for the band edges over many further k-points): 19 s on 16 vCPUs (Intel Xeon).", "Together these used 7.7 vCPU-minutes.", "Of these, the runs added for a study of the band edges with spin–orbit coupling (methods run: r²SCAN+SOC) used 5.1 vCPU-minutes.", "A calculation may also rest on runs that weren't added for it."]}}